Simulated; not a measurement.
{"material": "amorphous Ti₀.₈Sc₀.₂O₁.₉ on 4H-SiC", "family": "amorphous insulators on GaN and silicon carbide", "design": {"channel": "4H-SiC", "host": "Ti", "guest": "Sc", "share": 0.2, "nitrogen": 0}, "what": "one periodic stack of amorphous Ti₀.₈Sc₀.₂O₁.₉ and 4H-SiC(0001), with two interfaces", "formula": "Sc6Ti24C120H24O69Si120", "method": "Quenched from the melt with the learned potential PET-MAD, and partly relaxed in r²SCAN with the channel's inner planes held. The barriers use this stack's line-up, HSE06 edges for the channel, and dielectric-dependent PBE0 edges for the vibrating glass. The channel is two mirrored halves, whose backs are capped with hydrogen and face each other across a gap.", "check_against_measurements": {"summary": "Barriers for holes were compared with 18 photoemission values from three groups, mostly of simple oxides on GaN. A change of insulator within one group's values was 0.63 eV off, against 1.03 eV for predicting no change, but among the metal oxides alone it was hardly better than predicting no change. Barriers for electrons failed the same check (1.6 eV off, no better than no change), and oxynitrides, the interface's own dipole and the other properties are unchecked.", "properties": {"barrier for holes": {"bar": "missed, with an error in a change of 0.63 eV, where 0.5 was allowed and predicting no change gives 1.03", "least_change_taken_as_resolved": "0.65 eV"}}, "failed": {"barrier for electrons": "an error in a change of 1.63 eV, against a bar of 0.50 and 1.60 for predicting no change"}}, "known_limit": "Against 12 measured cases on GaN and SiC, ten of this method's conduction edges were within about 0.8 eV, as often high as low. MgO's was about 3 eV too low, and that of an oxide of Al and Ti 1.5 eV too high. So a change in the barrier for electrons between insulators was no better than predicting none.", "caveats": ["By our own rule, a cell is partly crystallised if its cations' strongest Bragg peak is over half a perfect crystal's. Glassy ones have 0.15 to 0.4 of it, and some lie between.", "The hybrid's gaps of these glasses can miss those of real films by about 2 eV either way. Silica's is 9.9 eV against a measured 8.9 (Afanas'ev and Stesmans, 2000), and MgO's barriers on GaN are 2.3 eV for holes and 0.1 for electrons, against a measured 1.2 and 2.8 (Supardan and colleagues, 2019)."], "quench_ps": 13.8, "partly_crystallised": false, "strongest_bragg_peak_of_the_cations": 0.31, "barriers_ev": {"electrons": -0.161, "holes": 1.795}, "r2scan_gap_at_one_k_point_ev": 1.386, "largest_force_left_ev_angstrom": 0.108, "structure_from_learned_potential": {"lattice_angstrom": [[9.228, 5.328, 0.0], [-9.228, 5.328, 0.0], [0.0, 0.0, 43.047]], "sites_fractional": [["Si", 0.0081, 0.5071, 0.6387], ["Si", 0.163, 0.8386, 0.6366], ["Si", 0.9978, 0.0027, 0.637], ["Si", 0.1682, 0.3331, 0.6375], ["Si", 0.3361, 0.6714, 0.6369], ["Si", 0.3307, 0.1667, 0.6374], ["Si", 0.5001, 0.5008, 0.636], ["Si", 0.6678, 0.8369, 0.636], ["Si", 0.4941, 0.0008, 0.637], ["Si", 0.6661, 0.3366, 0.6366], ["Si", 0.8329, 0.6689, 0.637], ["Si", 0.8312, 0.1677, 0.6377], ["C", 0.1697, 0.6729, 0.6225], ["C", 0.3305, 0.0022, 0.6215], ["C", 0.1655, 0.1669, 0.6221], ["C", 0.3332, 0.5021, 0.6226], ["C", 0.5008, 0.8369, 0.6221], ["C", 0.4978, 0.3331, 0.622], ["C", 0.6668, 0.6684, 0.6218], ["C", 0.8332, 0.0028, 0.6217], ["C", 0.6641, 0.168, 0.623], ["C", 0.8372, 0.5031, 0.6232], ["C", 0.9961, 0.8351, 0.622], ["C", 0.0013, 0.3362, 0.6237], ["Si", 0.1672, 0.6678, 0.5785], ["Si", 0.3328, 0.0005, 0.5781], ["Si", 0.1664, 0.1665, 0.5784], ["Si", 0.333, 0.5002, 0.5785], ["Si", 0.5, 0.834, 0.5782], ["Si", 0.4992, 0.3328, 0.5783], ["Si", 0.667, 0.667, 0.5781], ["Si", 0.8335, 0.0006, 0.5782], ["Si", 0.666, 0.1668, 0.5787], ["Si", 0.8345, 0.5007, 0.5788], ["Si", 0.999, 0.8335, 0.5782], ["Si", 0.0002, 0.3339, 0.5791], ["C", 0.1667, 0.5, 0.5636], ["C", 0.3333, 0.8333, 0.5636], ["C", 0.1667, 1.0, 0.5636], ["C", 0.3333, 0.3333, 0.5636], ["C", 0.5, 0.6667, 0.5636], ["C", 0.5, 0.1667, 0.5636], ["C", 0.6667, 0.5, 0.5636], ["C", 0.8333, 0.8333, 0.5636], ["C", 0.6667, 1.0, 0.5636], ["C", 0.8333, 0.3333, 0.5636], ["C", 0.0, 0.6667, 0.5636], ["C", 0.0, 0.1667, 0.5636], ["Si", 0.1667, 0.5, 0.5196], ["Si", 0.3333, 0.8333, 0.5196], ["Si", 0.1667, 1.0, 0.5196], ["Si", 0.3333, 0.3333, 0.5196], ["Si", 0.5, 0.6667, 0.5196], ["Si", 0.5, 0.1667, 0.5196], ["Si", 0.6667, 0.5, 0.5196], ["Si", 0.8333, 0.8333, 0.5196], ["Si", 0.6667, 1.0, 0.5196], ["Si", 0.8333, 0.3333, 0.5196], ["Si", 0.0, 0.6667, 0.5196], ["Si", 0.0, 0.1667, 0.5196], ["C", 0.1667, 0.6667, 0.505], ["C", 0.3333, 0.0, 0.505], ["C", 0.1667, 0.1667, 0.505], ["C", 0.3333, 0.5, 0.505], ["C", 0.5, 0.8333, 0.505], ["C", 0.5, 0.3333, 0.505], ["C", 0.6667, 0.6667, 0.505], ["C", 0.8333, 0.0, 0.505], ["C", 0.6667, 0.1667, 0.505], ["C", 0.8333, 0.5, 0.505], ["C", 0.0, 0.8333, 0.505], ["C", 0.0, 0.3333, 0.505], ["Si", 0.1667, 0.6667, 0.4611], ["Si", 0.3333, 0.0, 0.4611], ["Si", 0.1667, 0.1667, 0.4611], ["Si", 0.3333, 0.5, 0.4611], ["Si", 0.5, 0.8333, 0.4611], ["Si", 0.5, 0.3333, 0.4611], ["Si", 0.6667, 0.6667, 0.4611], ["Si", 0.8333, 0.0, 0.4611], ["Si", 0.6667, 0.1667, 0.4611], ["Si", 0.8333, 0.5, 0.4611], ["Si", 0.0, 0.8333, 0.4611], ["Si", 0.0, 0.3333, 0.4611], ["C", 1.0, 0.5, 0.4466], ["C", 0.1667, 0.8333, 0.4466], ["C", 0.0, 0.0, 0.4466], ["C", 0.1667, 0.3333, 0.4466], ["C", 0.3333, 0.6667, 0.4466], ["C", 0.3333, 0.1667, 0.4466], ["C", 0.5, 0.5, 0.4466], ["C", 0.6667, 0.8333, 0.4466], ["C", 0.5, 1.0, 0.4466], ["C", 0.6667, 0.3333, 0.4466], ["C", 0.8333, 0.6667, 0.4466], ["C", 0.8333, 0.1667, 0.4466], ["Si", 1.0, 0.5, 0.4026], ["Si", 0.1667, 0.8333, 0.4026], ["Si", 0.0, 0.0, 0.4026], ["Si", 0.1667, 0.3333, 0.4026], ["Si", 0.3333, 0.6667, 0.4026], ["Si", 0.3333, 0.1667, 0.4026], ["Si", 0.5, 0.5, 0.4026], ["Si", 0.6667, 0.8333, 0.4026], ["Si", 0.5, 1.0, 0.4026], ["Si", 0.6667, 0.3333, 0.4026], ["Si", 0.8333, 0.6667, 0.4026], ["Si", 0.8333, 0.1667, 0.4026], ["C", 0.1667, 0.6667, 0.388], ["C", 0.3333, 0.0, 0.388], ["C", 0.1667, 0.1667, 0.388], ["C", 0.3333, 0.5, 0.388], ["C", 0.5, 0.8333, 0.388], ["C", 0.5, 0.3333, 0.388], ["C", 0.6667, 0.6667, 0.388], ["C", 0.8333, 0.0, 0.388], ["C", 0.6667, 0.1667, 0.388], ["C", 0.8333, 0.5, 0.388], ["C", 0.0, 0.8333, 0.388], ["C", 0.0, 0.3333, 0.388], ["H", 0.1667, 0.6667, 0.3631], ["H", 0.3333, 0.0, 0.3631], ["H", 0.1667, 0.1667, 0.3631], ["H", 0.3333, 0.5, 0.3631], ["H", 0.5, 0.8333, 0.3631], ["H", 0.5, 0.3333, 0.3631], ["H", 0.6667, 0.6667, 0.3631], ["H", 0.8333, 0.0, 0.3631], ["H", 0.6667, 0.1667, 0.3631], ["H", 0.8333, 0.5, 0.3631], ["H", 0.0, 0.8333, 0.3631], ["H", 0.0, 0.3333, 0.3631], ["Si", 0.0011, 0.4999, 0.0005], ["Si", 0.1665, 0.8326, 0.0008], ["Si", 0.0045, 0.0024, 0.9992], ["Si", 0.1658, 0.3302, 0.0001], ["Si", 0.3356, 0.6645, 0.9999], ["Si", 0.3337, 0.1655, 0.0], ["Si", 0.5012, 0.5004, 0.0004], ["Si", 0.6654, 0.8328, 0.9986], ["Si", 0.5024, 0.003, 0.0001], ["Si", 0.6658, 0.334, 0.0004], ["Si", 0.8326, 0.6652, 0.0005], ["Si", 0.8365, 0.1678, 0.9994], ["C", 0.1689, 0.6666, 0.0141], ["C", 0.3345, 0.9998, 0.0147], ["C", 0.1687, 0.1659, 0.0151], ["C", 0.3336, 0.4978, 0.0144], ["C", 0.5006, 0.8346, 0.0141], ["C", 0.499, 0.333, 0.0147], ["C", 0.6668, 0.6679, 0.0145], ["C", 0.8345, 0.999, 0.0133], ["C", 0.6696, 0.1687, 0.0143], ["C", 0.8336, 0.4993, 0.0147], ["C", 0.9992, 0.8331, 0.0143], ["C", 0.0006, 0.3333, 0.0148], ["Si", 0.1673, 0.6667, 0.0584], ["Si", 0.3336, 0.0, 0.0586], ["Si", 0.1671, 0.1665, 0.0586], ["Si", 0.3333, 0.4994, 0.0584], ["Si", 0.5001, 0.8337, 0.0582], ["Si", 0.4995, 0.3332, 0.0586], ["Si", 0.6667, 0.6673, 0.0584], ["Si", 0.8335, 0.9996, 0.0579], ["Si", 0.6675, 0.1672, 0.0584], ["Si", 0.8332, 0.4997, 0.0586], ["Si", 0.9996, 0.8336, 0.0584], ["Si", 0.9998, 0.3331, 0.0585], ["C", 0.1667, 0.5, 0.073], ["C", 0.3333, 0.8333, 0.073], ["C", 0.1667, 1.0, 0.073], ["C", 0.3333, 0.3333, 0.073], ["C", 0.5, 0.6667, 0.073], ["C", 0.5, 0.1667, 0.073], ["C", 0.6667, 0.5, 0.073], ["C", 0.8333, 0.8333, 0.073], ["C", 0.6667, 1.0, 0.073], ["C", 0.8333, 0.3333, 0.073], ["C", 0.0, 0.6667, 0.073], ["C", 0.0, 0.1667, 0.073], ["Si", 0.1667, 0.5, 0.117], ["Si", 0.3333, 0.8333, 0.117], ["Si", 0.1667, 1.0, 0.117], ["Si", 0.3333, 0.3333, 0.117], ["Si", 0.5, 0.6667, 0.117], ["Si", 0.5, 0.1667, 0.117], ["Si", 0.6667, 0.5, 0.117], ["Si", 0.8333, 0.8333, 0.117], ["Si", 0.6667, 1.0, 0.117], ["Si", 0.8333, 0.3333, 0.117], ["Si", 0.0, 0.6667, 0.117], ["Si", 0.0, 0.1667, 0.117], ["C", 0.1667, 0.6667, 0.1316], ["C", 0.3333, 0.0, 0.1316], ["C", 0.1667, 0.1667, 0.1316], ["C", 0.3333, 0.5, 0.1316], ["C", 0.5, 0.8333, 0.1316], ["C", 0.5, 0.3333, 0.1316], ["C", 0.6667, 0.6667, 0.1316], ["C", 0.8333, 0.0, 0.1316], ["C", 0.6667, 0.1667, 0.1316], ["C", 0.8333, 0.5, 0.1316], ["C", 0.0, 0.8333, 0.1316], ["C", 0.0, 0.3333, 0.1316], ["Si", 0.1667, 0.6667, 0.1755], ["Si", 0.3333, 0.0, 0.1755], ["Si", 0.1667, 0.1667, 0.1755], ["Si", 0.3333, 0.5, 0.1755], ["Si", 0.5, 0.8333, 0.1755], ["Si", 0.5, 0.3333, 0.1755], ["Si", 0.6667, 0.6667, 0.1755], ["Si", 0.8333, 0.0, 0.1755], ["Si", 0.6667, 0.1667, 0.1755], ["Si", 0.8333, 0.5, 0.1755], ["Si", 0.0, 0.8333, 0.1755], ["Si", 0.0, 0.3333, 0.1755], ["C", 1.0, 0.5, 0.19], ["C", 0.1667, 0.8333, 0.19], ["C", 0.0, 0.0, 0.19], ["C", 0.1667, 0.3333, 0.19], ["C", 0.3333, 0.6667, 0.19], ["C", 0.3333, 0.1667, 0.19], ["C", 0.5, 0.5, 0.19], ["C", 0.6667, 0.8333, 0.19], ["C", 0.5, 1.0, 0.19], ["C", 0.6667, 0.3333, 0.19], ["C", 0.8333, 0.6667, 0.19], ["C", 0.8333, 0.1667, 0.19], ["Si", 1.0, 0.5, 0.234], ["Si", 0.1667, 0.8333, 0.234], ["Si", 0.0, 0.0, 0.234], ["Si", 0.1667, 0.3333, 0.234], ["Si", 0.3333, 0.6667, 0.234], ["Si", 0.3333, 0.1667, 0.234], ["Si", 0.5, 0.5, 0.234], ["Si", 0.6667, 0.8333, 0.234], ["Si", 0.5, 1.0, 0.234], ["Si", 0.6667, 0.3333, 0.234], ["Si", 0.8333, 0.6667, 0.234], ["Si", 0.8333, 0.1667, 0.234], ["C", 0.1667, 0.6667, 0.2486], ["C", 0.3333, 0.0, 0.2486], ["C", 0.1667, 0.1667, 0.2486], ["C", 0.3333, 0.5, 0.2486], ["C", 0.5, 0.8333, 0.2486], ["C", 0.5, 0.3333, 0.2486], ["C", 0.6667, 0.6667, 0.2486], ["C", 0.8333, 0.0, 0.2486], ["C", 0.6667, 0.1667, 0.2486], ["C", 0.8333, 0.5, 0.2486], ["C", 0.0, 0.8333, 0.2486], ["C", 0.0, 0.3333, 0.2486], ["H", 0.1667, 0.6667, 0.2735], ["H", 0.3333, 0.0, 0.2735], ["H", 0.1667, 0.1667, 0.2735], ["H", 0.3333, 0.5, 0.2735], ["H", 0.5, 0.8333, 0.2735], ["H", 0.5, 0.3333, 0.2735], ["H", 0.6667, 0.6667, 0.2735], ["H", 0.8333, 0.0, 0.2735], ["H", 0.6667, 0.1667, 0.2735], ["H", 0.8333, 0.5, 0.2735], ["H", 0.0, 0.8333, 0.2735], ["H", 0.0, 0.3333, 0.2735], ["Ti", 0.3399, 0.8497, 0.8901], ["O", 0.6663, 0.839, 0.6741], ["Ti", 0.0271, 0.5202, 0.9213], ["O", 0.0454, 0.3619, 0.9106], ["O", 0.0297, 0.2026, 0.7273], ["Ti", 0.0134, 0.1917, 0.9325], ["O", 0.4902, 0.9777, 0.8643], ["O", 0.3369, 0.1519, 0.9615], ["O", 0.8124, 0.5887, 0.7876], ["Ti", 0.991, 0.8606, 0.7065], ["O", 0.6644, 0.3584, 0.6742], ["O", 0.519, 0.0271, 0.962], ["O", 0.8658, 0.8926, 0.7285], ["O", 0.1836, 0.3222, 0.6752], ["O", 0.5975, 0.8765, 0.7281], ["O", 0.4913, 0.8219, 0.9115], ["Ti", 0.5443, 0.7308, 0.809], ["Ti", 0.1852, 0.6171, 0.7076], ["Ti", 0.6905, 0.3341, 0.8846], ["O", 0.6767, 0.4151, 0.7339], ["O", 0.1853, 0.6795, 0.9107], ["O", 0.3256, 0.3212, 0.7332], ["O", 0.163, 0.012, 0.7215], ["Ti", 0.5475, 0.0706, 0.8278], ["Ti", 0.3581, 0.4786, 0.7567], ["O", 0.2492, 0.7958, 0.721], ["O", 0.3682, 0.5255, 0.9029], ["O", 0.0305, 0.8757, 0.9074], ["Ti", 0.4945, 0.1621, 0.9348], ["O", 0.6117, 0.6249, 0.7234], ["O", 0.3653, 0.692, 0.8057], ["Ti", 0.153, 0.9667, 0.9364], ["Sc", 0.7505, 0.4107, 0.814], ["O", 0.1456, 0.4417, 0.8512], ["Sc", 0.6797, 0.0037, 0.9305], ["O", 0.1495, 0.8532, 0.6741], ["Sc", 0.1608, 0.5412, 0.8121], ["O", 0.0783, 0.9379, 0.8406], ["O", 0.9379, 0.7051, 0.7357], ["Sc", 0.7551, 0.7071, 0.759], ["O", 0.0284, 0.0188, 0.961], ["Ti", 0.4775, 0.6645, 0.9326], ["O", 0.6209, 0.2357, 0.7896], ["Ti", 0.6733, 0.5166, 0.9374], ["Ti", 0.1932, 0.2021, 0.7052], ["O", 0.6654, 0.4622, 0.8553], ["O", 0.1555, 0.8365, 0.963], ["O", 0.0023, 0.504, 0.9627], ["Ti", 0.1888, 0.8756, 0.8247], ["O", 0.5613, 0.6658, 0.847], ["O", 0.6457, 0.336, 0.9623], ["Ti", 0.6654, 0.5054, 0.6971], ["O", 0.19, 0.4177, 0.7778], ["O", 0.6483, 0.8283, 0.9604], ["Sc", 0.9911, 0.9948, 0.8763], ["Ti", 0.8168, 0.015, 0.8093], ["O", 0.0474, 0.5055, 0.7399], ["O", 0.2226, 0.7788, 0.8553], ["O", 0.3597, 0.3677, 0.8585], ["O", 0.6434, 0.1676, 0.9111], ["O", 0.5176, 0.5133, 0.9618], ["O", 0.136, 0.1827, 0.9003], ["Ti", 0.5323, 0.5162, 0.871], ["O", 0.788, 0.2047, 0.7396], ["O", 0.8214, 0.1564, 0.6748], ["O", 0.0433, 0.5317, 0.6762], ["O", 0.8617, 0.0362, 0.9115], ["O", 0.7571, 0.8329, 0.7939], ["O", 0.6169, 0.9569, 0.8103], ["O", 0.934, 0.1771, 0.7882], ["O", 0.5132, 0.5043, 0.6739], ["O", 0.3676, 0.0274, 0.8158], ["O", 0.5415, 0.3359, 0.9089], ["O", 0.6374, 0.6242, 0.9097], ["O", 0.842, 0.1607, 0.9612], ["Ti", 0.984, 0.3001, 0.7556], ["O", 0.3388, 0.5948, 0.7287], ["Ti", 0.2162, 0.3782, 0.8804], ["O", 0.3334, 0.0025, 0.9129], ["O", 0.347, 0.6758, 0.6752], ["O", 0.9424, 0.4431, 0.7953], ["Sc", 0.8016, 0.0339, 0.7099], ["Ti", 0.3264, 0.9832, 0.7026], ["O", 0.3493, 0.6524, 0.9622], ["O", 0.1203, 0.727, 0.7934], ["O", 0.4599, 0.0984, 0.7318], ["Ti", 0.5253, 0.7253, 0.7049], ["O", 0.838, 0.4799, 0.9069], ["O", 0.3194, 0.1564, 0.676], ["O", 0.5248, 0.5831, 0.7815], ["O", 0.8684, 0.0307, 0.8477], ["O", 0.8161, 0.6457, 0.9625], ["Ti", 0.6315, 0.2342, 0.7467], ["O", 0.1494, 0.3116, 0.9629], ["Ti", 0.9775, 0.6073, 0.7673], ["O", 0.4624, 0.9905, 0.6745], ["O", 0.8282, 0.6677, 0.6761], ["O", 0.9931, 0.0038, 0.6754], ["O", 0.7029, 0.2468, 0.8478]]}, "structure_after_r2scan": {"lattice_angstrom": [[9.228, 5.328, 0.0], [-9.228, 5.328, 0.0], [0.0, 0.0, 43.047]], "sites_fractional": [["Si", 0.0073, 0.5046, 0.6383], ["Si", 0.162, 0.8362, 0.6362], ["Si", 0.9967, 0.0008, 0.6368], ["Si", 0.1675, 0.331, 0.6372], ["Si", 0.3354, 0.6692, 0.6366], ["Si", 0.33, 0.1647, 0.637], ["Si", 0.4996, 0.4994, 0.6356], ["Si", 0.667, 0.8349, 0.6357], ["Si", 0.4931, 0.9988, 0.6366], ["Si", 0.6655, 0.3348, 0.6361], ["Si", 0.8321, 0.6667, 0.6367], ["Si", 0.8301, 0.1656, 0.6375], ["C", 0.1691, 0.6711, 0.6224], ["C", 0.3296, 0.0003, 0.6214], ["C", 0.1648, 0.1651, 0.622], ["C", 0.3325, 0.5004, 0.6225], ["C", 0.5002, 0.8352, 0.6221], ["C", 0.4971, 0.3317, 0.6219], ["C", 0.6663, 0.6669, 0.6217], ["C", 0.8325, 0.0011, 0.6217], ["C", 0.6633, 0.1664, 0.6229], ["C", 0.8367, 0.5013, 0.6231], ["C", 0.9954, 0.8334, 0.622], ["C", 0.0004, 0.334, 0.6237], ["Si", 0.1672, 0.6675, 0.5784], ["Si", 0.3326, 0.0002, 0.578], ["Si", 0.1662, 0.166, 0.5783], ["Si", 0.3329, 0.4999, 0.5784], ["Si", 0.4999, 0.8337, 0.5782], ["Si", 0.499, 0.3324, 0.5782], ["Si", 0.6669, 0.6668, 0.578], ["Si", 0.8334, 0.0002, 0.5782], ["Si", 0.6658, 0.1664, 0.5786], ["Si", 0.8345, 0.5004, 0.5787], ["Si", 0.9988, 0.8332, 0.5781], ["Si", 0.0001, 0.3335, 0.579], ["C", 0.1667, 0.5, 0.5636], ["C", 0.3333, 0.8333, 0.5636], ["C", 0.1667, 1.0, 0.5636], ["C", 0.3333, 0.3333, 0.5636], ["C", 0.5, 0.6667, 0.5636], ["C", 0.5, 0.1667, 0.5636], ["C", 0.6667, 0.5, 0.5636], ["C", 0.8333, 0.8333, 0.5636], ["C", 0.6667, 1.0, 0.5636], ["C", 0.8333, 0.3333, 0.5636], ["C", 0.0, 0.6667, 0.5636], ["C", 0.0, 0.1667, 0.5636], ["Si", 0.1667, 0.5, 0.5196], ["Si", 0.3333, 0.8333, 0.5196], ["Si", 0.1667, 1.0, 0.5196], ["Si", 0.3333, 0.3333, 0.5196], ["Si", 0.5, 0.6667, 0.5196], ["Si", 0.5, 0.1667, 0.5196], ["Si", 0.6667, 0.5, 0.5196], ["Si", 0.8333, 0.8333, 0.5196], ["Si", 0.6667, 1.0, 0.5196], ["Si", 0.8333, 0.3333, 0.5196], ["Si", 0.0, 0.6667, 0.5196], ["Si", 0.0, 0.1667, 0.5196], ["C", 0.1667, 0.6667, 0.505], ["C", 0.3333, 0.0, 0.505], ["C", 0.1667, 0.1667, 0.505], ["C", 0.3333, 0.5, 0.505], ["C", 0.5, 0.8333, 0.505], ["C", 0.5, 0.3333, 0.505], ["C", 0.6667, 0.6667, 0.505], ["C", 0.8333, 0.0, 0.505], ["C", 0.6667, 0.1667, 0.505], ["C", 0.8333, 0.5, 0.505], ["C", 0.0, 0.8333, 0.505], ["C", 0.0, 0.3333, 0.505], ["Si", 0.1667, 0.6667, 0.4611], ["Si", 0.3333, 0.0, 0.4611], ["Si", 0.1667, 0.1667, 0.4611], ["Si", 0.3333, 0.5, 0.4611], ["Si", 0.5, 0.8333, 0.4611], ["Si", 0.5, 0.3333, 0.4611], ["Si", 0.6667, 0.6667, 0.4611], ["Si", 0.8333, 0.0, 0.4611], ["Si", 0.6667, 0.1667, 0.4611], ["Si", 0.8333, 0.5, 0.4611], ["Si", 0.0, 0.8333, 0.4611], ["Si", 0.0, 0.3333, 0.4611], ["C", 1.0, 0.5, 0.4466], ["C", 0.1667, 0.8333, 0.4466], ["C", 0.0, 0.0, 0.4466], ["C", 0.1667, 0.3333, 0.4466], ["C", 0.3333, 0.6667, 0.4466], ["C", 0.3333, 0.1667, 0.4466], ["C", 0.5, 0.5, 0.4466], ["C", 0.6667, 0.8333, 0.4466], ["C", 0.5, 1.0, 0.4466], ["C", 0.6667, 0.3333, 0.4466], ["C", 0.8333, 0.6667, 0.4466], ["C", 0.8333, 0.1667, 0.4466], ["Si", 1.0, 0.5, 0.4026], ["Si", 0.1667, 0.8333, 0.4026], ["Si", 0.0, 0.0, 0.4026], ["Si", 0.1667, 0.3333, 0.4026], ["Si", 0.3333, 0.6667, 0.4026], ["Si", 0.3333, 0.1667, 0.4026], ["Si", 0.5, 0.5, 0.4026], ["Si", 0.6667, 0.8333, 0.4026], ["Si", 0.5, 1.0, 0.4026], ["Si", 0.6667, 0.3333, 0.4026], ["Si", 0.8333, 0.6667, 0.4026], ["Si", 0.8333, 0.1667, 0.4026], ["C", 0.1667, 0.6667, 0.388], ["C", 0.3333, 0.0, 0.388], ["C", 0.1667, 0.1667, 0.388], ["C", 0.3333, 0.5, 0.388], ["C", 0.5, 0.8333, 0.388], ["C", 0.5, 0.3333, 0.388], ["C", 0.6667, 0.6667, 0.388], ["C", 0.8333, 0.0, 0.388], ["C", 0.6667, 0.1667, 0.388], ["C", 0.8333, 0.5, 0.388], ["C", 0.0, 0.8333, 0.388], ["C", 0.0, 0.3333, 0.388], ["H", 0.1667, 0.6667, 0.3631], ["H", 0.3333, 0.0, 0.3631], ["H", 0.1667, 0.1667, 0.3631], ["H", 0.3333, 0.5, 0.3631], ["H", 0.5, 0.8333, 0.3631], ["H", 0.5, 0.3333, 0.3631], ["H", 0.6667, 0.6667, 0.3631], ["H", 0.8333, 0.0, 0.3631], ["H", 0.6667, 0.1667, 0.3631], ["H", 0.8333, 0.5, 0.3631], ["H", 0.0, 0.8333, 0.3631], ["H", 0.0, 0.3333, 0.3631], ["Si", 0.001, 0.4989, 0.0002], ["Si", 0.1666, 0.832, 0.0005], ["Si", 0.0047, 0.0017, 0.9992], ["Si", 0.1658, 0.3296, 0.0003], ["Si", 0.335, 0.6637, 0.9999], ["Si", 0.3338, 0.1648, 0.0], ["Si", 0.5004, 0.4995, 0.001], ["Si", 0.665, 0.8313, 0.9986], ["Si", 0.5025, 0.0022, 0.0001], ["Si", 0.666, 0.333, 0.0006], ["Si", 0.8323, 0.6639, 0.0004], ["Si", 0.8367, 0.1667, 0.9994], ["C", 0.1686, 0.666, 0.0139], ["C", 0.3345, 0.9989, 0.0146], ["C", 0.1688, 0.1654, 0.015], ["C", 0.3331, 0.4972, 0.0146], ["C", 0.5004, 0.8337, 0.0139], ["C", 0.4992, 0.3323, 0.0148], ["C", 0.6669, 0.6671, 0.0145], ["C", 0.8344, 0.998, 0.0132], ["C", 0.6699, 0.1678, 0.0142], ["C", 0.8339, 0.4986, 0.0146], ["C", 0.9991, 0.8322, 0.014], ["C", 0.0005, 0.3326, 0.0146], ["Si", 0.1673, 0.6666, 0.0582], ["Si", 0.3335, 0.9997, 0.0584], ["Si", 0.1672, 0.1663, 0.0585], ["Si", 0.3331, 0.4991, 0.0585], ["Si", 0.5, 0.8335, 0.0581], ["Si", 0.4993, 0.3329, 0.0586], ["Si", 0.6668, 0.6672, 0.0584], ["Si", 0.8335, 0.9993, 0.0578], ["Si", 0.6676, 0.1671, 0.0583], ["Si", 0.8333, 0.4994, 0.0585], ["Si", 0.9994, 0.8333, 0.0582], ["Si", 0.9997, 0.333, 0.0584], ["C", 0.1667, 0.5, 0.073], ["C", 0.3333, 0.8333, 0.073], ["C", 0.1667, 1.0, 0.073], ["C", 0.3333, 0.3333, 0.073], ["C", 0.5, 0.6667, 0.073], ["C", 0.5, 0.1667, 0.073], ["C", 0.6667, 0.5, 0.073], ["C", 0.8333, 0.8333, 0.073], ["C", 0.6667, 1.0, 0.073], ["C", 0.8333, 0.3333, 0.073], ["C", 0.0, 0.6667, 0.073], ["C", 0.0, 0.1667, 0.073], ["Si", 0.1667, 0.5, 0.117], ["Si", 0.3333, 0.8333, 0.117], ["Si", 0.1667, 1.0, 0.117], ["Si", 0.3333, 0.3333, 0.117], ["Si", 0.5, 0.6667, 0.117], ["Si", 0.5, 0.1667, 0.117], ["Si", 0.6667, 0.5, 0.117], ["Si", 0.8333, 0.8333, 0.117], ["Si", 0.6667, 1.0, 0.117], ["Si", 0.8333, 0.3333, 0.117], ["Si", 0.0, 0.6667, 0.117], ["Si", 0.0, 0.1667, 0.117], ["C", 0.1667, 0.6667, 0.1316], ["C", 0.3333, 0.0, 0.1316], ["C", 0.1667, 0.1667, 0.1316], ["C", 0.3333, 0.5, 0.1316], ["C", 0.5, 0.8333, 0.1316], ["C", 0.5, 0.3333, 0.1316], ["C", 0.6667, 0.6667, 0.1316], ["C", 0.8333, 0.0, 0.1316], ["C", 0.6667, 0.1667, 0.1316], ["C", 0.8333, 0.5, 0.1316], ["C", 0.0, 0.8333, 0.1316], ["C", 0.0, 0.3333, 0.1316], ["Si", 0.1667, 0.6667, 0.1755], ["Si", 0.3333, 0.0, 0.1755], ["Si", 0.1667, 0.1667, 0.1755], ["Si", 0.3333, 0.5, 0.1755], ["Si", 0.5, 0.8333, 0.1755], ["Si", 0.5, 0.3333, 0.1755], ["Si", 0.6667, 0.6667, 0.1755], ["Si", 0.8333, 0.0, 0.1755], ["Si", 0.6667, 0.1667, 0.1755], ["Si", 0.8333, 0.5, 0.1755], ["Si", 0.0, 0.8333, 0.1755], ["Si", 0.0, 0.3333, 0.1755], ["C", 1.0, 0.5, 0.19], ["C", 0.1667, 0.8333, 0.19], ["C", 0.0, 0.0, 0.19], ["C", 0.1667, 0.3333, 0.19], ["C", 0.3333, 0.6667, 0.19], ["C", 0.3333, 0.1667, 0.19], ["C", 0.5, 0.5, 0.19], ["C", 0.6667, 0.8333, 0.19], ["C", 0.5, 1.0, 0.19], ["C", 0.6667, 0.3333, 0.19], ["C", 0.8333, 0.6667, 0.19], ["C", 0.8333, 0.1667, 0.19], ["Si", 1.0, 0.5, 0.234], ["Si", 0.1667, 0.8333, 0.234], ["Si", 0.0, 0.0, 0.234], ["Si", 0.1667, 0.3333, 0.234], ["Si", 0.3333, 0.6667, 0.234], ["Si", 0.3333, 0.1667, 0.234], ["Si", 0.5, 0.5, 0.234], ["Si", 0.6667, 0.8333, 0.234], ["Si", 0.5, 1.0, 0.234], ["Si", 0.6667, 0.3333, 0.234], ["Si", 0.8333, 0.6667, 0.234], ["Si", 0.8333, 0.1667, 0.234], ["C", 0.1667, 0.6667, 0.2486], ["C", 0.3333, 0.0, 0.2486], ["C", 0.1667, 0.1667, 0.2486], ["C", 0.3333, 0.5, 0.2486], ["C", 0.5, 0.8333, 0.2486], ["C", 0.5, 0.3333, 0.2486], ["C", 0.6667, 0.6667, 0.2486], ["C", 0.8333, 0.0, 0.2486], ["C", 0.6667, 0.1667, 0.2486], ["C", 0.8333, 0.5, 0.2486], ["C", 0.0, 0.8333, 0.2486], ["C", 0.0, 0.3333, 0.2486], ["H", 0.1667, 0.6667, 0.2735], ["H", 0.3333, 0.0, 0.2735], ["H", 0.1667, 0.1667, 0.2735], ["H", 0.3333, 0.5, 0.2735], ["H", 0.5, 0.8333, 0.2735], ["H", 0.5, 0.3333, 0.2735], ["H", 0.6667, 0.6667, 0.2735], ["H", 0.8333, 0.0, 0.2735], ["H", 0.6667, 0.1667, 0.2735], ["H", 0.8333, 0.5, 0.2735], ["H", 0.0, 0.8333, 0.2735], ["H", 0.0, 0.3333, 0.2735], ["Ti", 0.3397, 0.8501, 0.8905], ["O", 0.6663, 0.8349, 0.6739], ["Ti", 0.0329, 0.5149, 0.9212], ["O", 0.0496, 0.3564, 0.9108], ["O", 0.0259, 0.1941, 0.7265], ["Ti", 0.0153, 0.1864, 0.9334], ["O", 0.4893, 0.9696, 0.8639], ["O", 0.3384, 0.1527, 0.9614], ["O", 0.8097, 0.5795, 0.787], ["Ti", 0.99, 0.8534, 0.7059], ["O", 0.6628, 0.3557, 0.6738], ["O", 0.5195, 0.0254, 0.9618], ["O", 0.8621, 0.8832, 0.7277], ["O", 0.1829, 0.3193, 0.675], ["O", 0.5943, 0.8688, 0.7277], ["O", 0.4936, 0.821, 0.9116], ["Ti", 0.5409, 0.7237, 0.8091], ["Ti", 0.184, 0.6111, 0.707], ["Ti", 0.6951, 0.3311, 0.8843], ["O", 0.6741, 0.4087, 0.7337], ["O", 0.1917, 0.6749, 0.9103], ["O", 0.3252, 0.315, 0.7323], ["O", 0.1607, 0.006, 0.7211], ["Ti", 0.5449, 0.0639, 0.8274], ["Ti", 0.3564, 0.4703, 0.7561], ["O", 0.2489, 0.7905, 0.7203], ["O", 0.3685, 0.5232, 0.9031], ["O", 0.0345, 0.8741, 0.9072], ["Ti", 0.4977, 0.1624, 0.9352], ["O", 0.6104, 0.6184, 0.7237], ["O", 0.3611, 0.683, 0.8074], ["Ti", 0.1554, 0.9675, 0.9362], ["Sc", 0.7497, 0.403, 0.8137], ["O", 0.1477, 0.4306, 0.8511], ["Sc", 0.681, 0.0023, 0.9307], ["O", 0.1468, 0.8493, 0.6738], ["Sc", 0.1569, 0.5261, 0.8114], ["O", 0.0723, 0.9358, 0.8394], ["O", 0.9409, 0.7007, 0.7358], ["Sc", 0.7544, 0.7025, 0.7589], ["O", 0.0283, 0.0175, 0.9608], ["Ti", 0.4766, 0.6642, 0.9329], ["O", 0.6192, 0.2281, 0.7894], ["Ti", 0.6649, 0.513, 0.9387], ["Ti", 0.1908, 0.1958, 0.7042], ["O", 0.6669, 0.458, 0.8553], ["O", 0.1574, 0.8364, 0.9626], ["O", 0.001, 0.5006, 0.9624], ["Ti", 0.1834, 0.8717, 0.8245], ["O", 0.5611, 0.6575, 0.8468], ["O", 0.6467, 0.3345, 0.9623], ["Ti", 0.6637, 0.5003, 0.6967], ["O", 0.1879, 0.408, 0.777], ["O", 0.6478, 0.825, 0.9602], ["Sc", 0.9881, 0.9907, 0.8764], ["Ti", 0.8147, 0.0089, 0.8093], ["O", 0.0463, 0.4988, 0.7399], ["O", 0.2165, 0.784, 0.8567], ["O", 0.3628, 0.3592, 0.8598], ["O", 0.6433, 0.1632, 0.9109], ["O", 0.5136, 0.5102, 0.9622], ["O", 0.1372, 0.1758, 0.9009], ["Ti", 0.5349, 0.5108, 0.8716], ["O", 0.7854, 0.1986, 0.7391], ["O", 0.8192, 0.1527, 0.6746], ["O", 0.0428, 0.5284, 0.6759], ["O", 0.8624, 0.0326, 0.9116], ["O", 0.7566, 0.8275, 0.7941], ["O", 0.6141, 0.9504, 0.8099], ["O", 0.9305, 0.1673, 0.7873], ["O", 0.5141, 0.5044, 0.6737], ["O", 0.3648, 0.0206, 0.8156], ["O", 0.548, 0.338, 0.9092], ["O", 0.6381, 0.622, 0.9098], ["O", 0.8433, 0.1586, 0.961], ["Ti", 0.9797, 0.291, 0.7545], ["O", 0.336, 0.585, 0.728], ["Ti", 0.2193, 0.3721, 0.8811], ["O", 0.3366, 0.0058, 0.9126], ["O", 0.3466, 0.6726, 0.6751], ["O", 0.9404, 0.4337, 0.795], ["Sc", 0.7991, 0.025, 0.7084], ["Ti", 0.3245, 0.9781, 0.7021], ["O", 0.3474, 0.6512, 0.9621], ["O", 0.1176, 0.7185, 0.7942], ["O", 0.4576, 0.0948, 0.7315], ["Ti", 0.5238, 0.7176, 0.7044], ["O", 0.8519, 0.4731, 0.9038], ["O", 0.3173, 0.1518, 0.6756], ["O", 0.5229, 0.5802, 0.781], ["O", 0.8678, 0.0304, 0.8478], ["O", 0.8144, 0.6429, 0.9623], ["Ti", 0.6293, 0.2284, 0.7464], ["O", 0.1513, 0.3113, 0.9629], ["Ti", 0.9765, 0.6004, 0.7673], ["O", 0.4603, 0.9865, 0.6742], ["O", 0.8269, 0.6643, 0.676], ["O", 0.9919, 0.0012, 0.6755], ["O", 0.6995, 0.2389, 0.8476]]}, "definitions": "The barrier for holes is the channel's valence edge less the insulator's, and that for electrons is the insulator's conduction edge less the channel's. By our own rule, the glass's valence edge passes over one filled level for every 20 anions, which in oxides usually puts it 0.2 to 0.7 eV under the highest, and with nitrogen can put it further. Its conduction edge passes over up to as many empty levels that are spread over fewer than ten atoms.", "run_times": ["r²SCAN and HSE06 on the channel's crystal (8 atoms): 8 s on 16 vCPUs (Intel Xeon).", "melt, quench and vibrations of the glass with PET-MAD, 6 runs (116 atoms): 2,890 to 3,212 s each on 4 vCPUs (AMD EPYC).", "r²SCAN relaxation of the glass in the DFT code, 6 runs (116 atoms): 188 to 432 s each on 16 vCPUs (AMD EPYC, Intel Xeon).", "levels of the glass in the DFT code, once with HSE06 and twice with dielectric-dependent PBE0, 6 runs (116 atoms): 326 to 582 s each on 16 vCPUs (AMD EPYC, Intel Xeon).", "melt and quench of the insulator on the channel with PET-MAD, 10 runs (267 atoms): 1,107 to 2,271 s each on 16 vCPUs (AMD EPYC, Intel Xeon).", "r²SCAN relaxation of the stack in the DFT code, 10 runs (363 atoms): 186 to 449 s each on 16 vCPUs (Intel Xeon)."]}